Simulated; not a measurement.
{"formula": "Y3ZnAl3Sn2", "space_group": "P-62m", "property": "Mössbauer parameters", "of": {"nucleus": "119Sn"}, "method": {"name": "r²SCAN", "program": "dft", "known_error": "In our tests its isomer shifts missed 27 measured ones by 0.12 mm/s on average, and its splittings were typically a quarter off, and too large for tin(II)."}, "notes": ["The parameters are for atoms at rest. Velocities are for the γ ray of 23.87 keV. The splitting has the sign of eQVzz, for the excited level's tabulated quadrupole moment Q of −132 mb (Stone, IAEA, INDC(NDS)-0833, 2021).", "The isomer shift is against CaSnO₃ or SnO₂, from the density at the nucleus by a straight line that is fitted to the measured shifts of 27 sites. How well it ranks similar crystals hasn't been tested.", "Spin–orbit coupling is left out, which can move the gradients at and beside Sn. In our tests it moved some heavy elements' by next to nothing, and Bi's in Bi₂Se₃ by over half."], "values": {"sites": {"Sn": {"isomer_shift_mm_per_s": 1.78, "quadrupole_splitting_mm_per_s": 1.13, "Vzz_1e21_V_per_m2": -13.6, "asymmetry": 0, "Vzz_axis": "along c"}}}, "structure": {"cell": {"a": 7.349, "c": 4.266}, "sites": [["Y", "3f", 0.3867, 0, 0], ["Zn", "1a", 0, 0, 0], ["Al", "3g", 0.7706, 0, 0.5], ["Sn", "2d", "1/3", "2/3", 0.5]], "relaxed_in": "r²SCAN", "starting_structure": "a calculated one from the Alexandria database"}, "ground_state": {"method": "r²SCAN", "program": "dft", "energy_above_hull_meV_per_atom": 40, "magnetic_order": "none"}, "notes_on_the_results": {"notes": ["By Löwdin's projections, Sn's valence shell holds 1.25 s and 3.08 p electrons, of which the p orbital along the axis of Vzz holds 1.15 electrons, and the two across it 0.96 each on average. These counts move charge from anions to cations, so they compare only between sites with like neighbours, and to about 0.03 electron. In our tests an imbalance of under 0.2 electron followed the gradient poorly. In a few test crystals an s electron was worth about +3.6 mm/s of shift, and a p electron −0.4."]}, "run_times": {"this_property": ["r²SCAN single point with electric field gradients (9 atoms, 2,299 k-points): 13 s on 16 vCPUs (AMD EPYC).", "r²SCAN single point with electric field gradients (9 atoms, 1,215 k-points): 27 s on 4 vCPUs (AMD EPYC).", "r²SCAN single point (9 atoms, 588 k-points): 24 s on 4 vCPUs (AMD EPYC).", "Together these used 6.9 vCPU-minutes."]}}